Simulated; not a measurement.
{"formula": "HfTa14Nb", "space_group": "Cmmm", "property": "Bader charges", "method": {"name": "r²SCAN, with Bader's analysis of the density", "program": "our DFT code", "known_error": "In our tests on over 100 crystals, our DFT code's and VASP's mean charges of an element differed by 0.01 e in the median, and by about 0.3 e at most, in perchlorates, where our DFT code's match a calculation with all the electrons."}, "notes": ["Sites are numbered by element in the order of the structure's list, and are given only where an element's atoms differ by 0.05 e or more.", "A Bader charge is not an oxidation state: in a salt it's usually smaller, and in an alloy it also counts how the atoms share the space.", "Our own script averages the atoms' charges, and gives any maximum of the density on a bond between two like atoms of a non-metal or metalloid to those atoms.", "Electrons between the atoms, as in an electride, count as an atom's unless the density has a maximum there.", "The values leave out spin–orbit coupling."], "structure": {"cell": {"a": 6.637, "b": 9.391, "c": 9.365}, "sites": [["Hf", "2a", 0, 0, 0], ["Ta", "2c", 0.5, 0, 0.5], ["Ta", "2d", 0, 0, 0.5], ["Ta", "4e", 0.25, 0.25, 0], ["Ta", "4f", 0.25, 0.25, 0.5], ["Ta", "8n", 0, 0.2458, 0.2507], ["Ta", "8o", 0.257, 0, 0.2542], ["Nb", "2b", 0.5, 0, 0]], "relaxed_in": "r²SCAN", "starting_structure": "a calculated one from the Alexandria database"}, "values": {"mean_charges_e": {"Hf": 0.89, "Ta": -0.07, "Nb": 0.09}, "charges_of_unlike_sites_e": {"Ta1": -0.02, "Ta2": 0.04, "Ta3": -0.22, "Ta4": 0.02, "Ta5": -0.07, "Ta6": -0.08}, "mean_basin_volumes_Å3": {"Hf": 15.2, "Ta": 18.5, "Nb": 17.4}}, "ground_state": {"method": "r²SCAN", "program": "our DFT code", "energy_above_hull_meV_per_atom": 39, "magnetic_order": "none"}, "run_times": {"this_property": ["Our DFT code, r²SCAN single point with Bader charges (16 atoms, 768 k-points): 71 s on 16 vCPUs (Intel Xeon)."]}}